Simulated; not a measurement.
{"formula": "La6GeAs2S3", "space_group": "C2/m", "property": "Bader charges", "method": {"name": "r²SCAN+rVV10, with Bader's analysis of the density", "program": "our DFT code", "known_error": "In our tests on over 100 crystals, our DFT code's and VASP's mean charges of an element differed by 0.01 e in the median, and by about 0.3 e at most, in perchlorates, where our DFT code's match a calculation with all the electrons."}, "notes": ["Sites are numbered by element in the order of the structure's list, and are given only where an element's atoms differ by 0.05 e or more.", "A Bader charge is not an oxidation state: in a salt it's usually smaller, and in an alloy it also counts how the atoms share the space.", "Our own script averages the atoms' charges, and gives any maximum of the density on a bond between two like atoms of a non-metal or metalloid to those atoms.", "Electrons between the atoms, as in an electride, count as an atom's unless the density has a maximum there."], "values": {"mean_charges_e": {"La": 1.63, "Ge": -1.85, "As": -1.74, "S": -1.48}, "charges_of_unlike_sites_e": {"La1": 1.62, "La2": 1.66, "La3": 1.6}, "mean_basin_volumes_Å3": {"La": 23.0, "Ge": 35.0, "As": 34.3, "S": 30.0}}, "structure": {"cell": {"a": 18.593, "b": 4.29, "c": 8.523, "beta": 102.63}, "sites": [["La", "4i", 0.166, 0, 0.0817], ["La", "4i", 0.1662, 0, 0.584], ["La", "4i", 0.4996, 0, 0.2491], ["Ge", "2a", 0, 0, 0], ["As", "4i", 0.3324, 0, 0.6649], ["S", "2c", 0, 0, 0.5], ["S", "4i", 0.3326, 0, 0.1677]], "relaxed_in": "r²SCAN+rVV10", "starting_structure": "a calculated one from the Alexandria database"}, "ground_state": {"method": "r²SCAN+rVV10", "program": "our DFT code", "energy_above_hull_meV_per_atom": 12, "magnetic_order": "none"}, "run_times": {"this_property": ["Our DFT code, r²SCAN+rVV10 single point with Bader charges (12 atoms, 288 k-points): 28 s on 16 vCPUs (AMD EPYC)."]}}